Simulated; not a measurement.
{"formula": "Zn3Fe3(AsO4)4", "space_group": "P2_1/c", "property": "electric field gradients and quadrupole couplings", "method": {"name": "r²SCAN+U (U = 2.5 eV on Fe)", "program": "dft", "known_error": "In our tests on 74 crystals, none a known magnet or with a U, 83 quadrupole couplings lay typically 10% from the measured ones, but small ones can be far off, and in four salts with nearly degenerate d orbitals Fe's Mössbauer splittings were mostly 1.6 to 3 times too large."}, "notes": ["The gradients are for atoms at rest. Vzz is the tensor's principal value of largest size. A coupling is the size of eQVzz/h, for the isotope's tabulated quadrupole moment Q (Stone, IAEA, INDC(NDS)-0833, 2021). A site's number counts its element's sites in the structure's order.", "The gradients are those of the magnetic state, whose order, uneven filling of the orbitals or slight distortion can give a site a gradient or an asymmetry that the structure's symmetry forbids. Where it makes a site's atoms differ, the largest is given. An NQR line leaves out the hyperfine field of that order, which would split it.", "The remaining notes are on the crystal's structure and ground state.", "In our tests on oxides, the gap in r²SCAN with a U missed measured ones by 0.5 eV on average, and was about as often too wide as too narrow.", "r²SCAN+U can choose the wrong magnetic order, or give one to a crystal that really has none."], "caution": "Some of these results are doubtful; see the notes after them.", "structure": {"cell": {"a": 8.365, "b": 5.245, "c": 15.768, "beta": 109.29}, "sites": [["Zn", "2a", 0, 0, 0], ["Zn", "4e", 0.288, 0.0864, 0.277], ["Fe", "2d", 0.5, 0, 0.5], ["Fe", "4e", 0.2135, 0.5368, 0.377], ["As", "4e", 0.0351, -0.0003, 0.6454], ["As", "4e", 0.4164, 0.523, 0.606], ["O", "4e", 0.0022, 0.6839, 0.6234], ["O", "4e", 0.0869, 0.1776, 0.5717], ["O", "4e", 0.1523, 0.5982, 0.8412], ["O", "4e", 0.1874, 0.0662, 0.7461], ["O", "4e", 0.2501, 0.5906, 0.5139], ["O", "4e", 0.3874, 0.5861, 0.7028], ["O", "4e", 0.4261, 0.2378, 0.898], ["O", "4e", 0.5154, 0.2469, 0.5997]], "relaxed_in": "r²SCAN+U (U = 2.5 eV on Fe)", "starting_structure": "a calculated one from the Materials Project"}, "values": {"sites": {"Zn1": {"Vzz_1e21_V_per_m2": -2.91, "asymmetry": 0.96, "isotope": "67Zn", "quadrupole_coupling_size_MHz": 8.59, "highest_NQR_line_MHz": 2.29}, "Zn2": {"Vzz_1e21_V_per_m2": -6.7, "asymmetry": 0.87, "isotope": "67Zn", "quadrupole_coupling_size_MHz": 19.8, "highest_NQR_line_MHz": 5.34}, "Fe1": {"Vzz_1e21_V_per_m2": -5.77, "asymmetry": 0.2}, "Fe2": {"Vzz_1e21_V_per_m2": 19.5, "asymmetry": 0.45}, "As1": {"Vzz_1e21_V_per_m2": 7.49, "asymmetry": 0.97, "isotope": "75As", "quadrupole_coupling_size_MHz": 56.3, "highest_NQR_line_MHz": 32.3}, "As2": {"Vzz_1e21_V_per_m2": 8.83, "asymmetry": 0.49, "Vzz_axis": "towards a neighbouring O", "isotope": "75As", "quadrupole_coupling_size_MHz": 66.4, "highest_NQR_line_MHz": 34.5}, "O1": {"Vzz_1e21_V_per_m2": 14.0, "asymmetry": 0.17, "isotope": "17O", "quadrupole_coupling_size_MHz": 8.65, "highest_NQR_line_MHz": 2.58}, "O2": {"Vzz_1e21_V_per_m2": 14.8, "asymmetry": 0.34, "isotope": "17O", "quadrupole_coupling_size_MHz": 9.19, "highest_NQR_line_MHz": 2.7}, "O3": {"Vzz_1e21_V_per_m2": 11.1, "asymmetry": 0.76, "isotope": "17O", "quadrupole_coupling_size_MHz": 6.87, "highest_NQR_line_MHz": 1.89}, "O4": {"Vzz_1e21_V_per_m2": 12.6, "asymmetry": 0.48, "isotope": "17O", "quadrupole_coupling_size_MHz": 7.77, "highest_NQR_line_MHz": 2.24}, "O5": {"Vzz_1e21_V_per_m2": 13.4, "asymmetry": 0.25, "isotope": "17O", "quadrupole_coupling_size_MHz": 8.31, "highest_NQR_line_MHz": 2.46}, "O6": {"Vzz_1e21_V_per_m2": 14.5, "asymmetry": 0.38, "isotope": "17O", "quadrupole_coupling_size_MHz": 8.99, "highest_NQR_line_MHz": 2.63}, "O7": {"Vzz_1e21_V_per_m2": 9.71, "asymmetry": 0.3, "isotope": "17O", "quadrupole_coupling_size_MHz": 6.01, "highest_NQR_line_MHz": 1.77}, "O8": {"Vzz_1e21_V_per_m2": 12.7, "asymmetry": 0.2, "isotope": "17O", "quadrupole_coupling_size_MHz": 7.85, "highest_NQR_line_MHz": 2.34}}}, "ground_state": {"method": "r²SCAN+U", "program": "dft", "energy_above_hull_meV_per_atom": 48, "magnetic_order": "antiferromagnetic", "kind_of_order_is_decided_in_this_method": false}, "notes_on_the_results": {"notes": ["By Löwdin's projections, As1's p orbital along the axis of Vzz holds 0.66 electrons, and the two across it 0.67 each on average; As2's p orbital along the axis of Vzz holds 0.67 electrons, and the two across it 0.66 each on average. These counts move charge from anions to cations, so they compare only between sites with like neighbours, and to about 0.03 electron. In our tests an imbalance of under 0.2 electron followed the gradient poorly.", "Where the asymmetry is near 1, Vzz's sign and axis say little.", "The remaining notes are on the crystal's structure and ground state.", "The magnetic order is undecided, since the lowest states are too close to rank with confidence.", "The electrons with a U may settle in several states, and this is the lowest that a search found in this cell."]}, "run_times": {"this_property": ["r²SCAN+U single point with electric field gradients (52 atoms, 72 k-points, spin-polarised): 3.3 min on 16 vCPUs (AMD EPYC).", "r²SCAN+U single point (52 atoms, 72 k-points, spin-polarised): 5.1 min on 16 vCPUs (AMD EPYC).", "Together these used 2.2 vCPU-hours."]}}